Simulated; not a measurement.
{"material": "amorphous Ge₁₇Te₄₅Se₃₈", "nominal_atomic_percent": {"Ge": 17.0, "Se": 38.0, "Te": 45.0}, "how_its_cells_were_made": "A learned potential (a NEP) cooled 6 melts of about 100 atoms (starting temperature 1200 K) at 0.7 K/ps, under 0.3 GPa, and another, PET-MAD, annealed them. VASP, in r²SCAN+rVV10 without spin, then relaxed each glass's atoms and volume at 0 K. The melts were cooled under a load, which was chosen to bring six trial glasses near their measured densities. So fast a quench leaves more disorder than a real glass has, and the composition may really crystallise or unmix.", "cell": "Number 3 of 6. One cell's values scatter about the glass's.", "atoms_in_the_cell": {"Ge": 17, "Se": 38, "Te": 45}, "structure": {"method": "A learned potential's quench, last relaxed in r²SCAN+rVV10 by our DFT code.", "cubic_cell_side_angstrom": 15.002, "positions_angstrom": {"Ge": [[1.78, 14.28, 10.98], [11.96, 12.71, 0.64], [8.6, 9.2, 5.59], [13.08, 13.72, 6.16], [11.22, 10.64, 7.65], [0.33, 1.9, 12.04], [12.67, 3.93, 10.5], [10.95, 14.82, 3.44], [2.52, 8.88, 8.53], [14.33, 14.12, 2.82], [1.63, 14.51, 5.42], [2.9, 12.27, 7.92], [9.25, 6.9, 0.6], [5.01, 10.15, 6.14], [6.29, 0.85, 12.67], [9.13, 14.0, 13.77], [4.16, 12.98, 13.45]], "Se": [[13.87, 12.4, 4.39], [10.89, 14.61, 5.83], [5.21, 11.67, 7.94], [3.54, 14.73, 14.94], [2.1, 12.4, 12.42], [14.34, 12.99, 0.76], [11.57, 10.65, 14.53], [6.93, 7.41, 0.38], [5.6, 13.78, 11.76], [12.92, 1.0, 2.88], [6.55, 8.36, 6.46], [4.82, 10.91, 14.5], [11.38, 14.58, 14.32], [8.58, 1.19, 13.09], [0.05, 1.85, 14.4], [2.62, 1.4, 11.63], [10.77, 12.58, 2.67], [7.81, 13.2, 0.57], [5.49, 0.99, 14.93], [2.96, 8.91, 6.18], [5.9, 2.56, 11.03], [4.46, 8.59, 9.86], [11.44, 3.48, 12.53], [14.53, 6.66, 2.97], [1.44, 10.89, 9.16], [2.08, 12.21, 5.69], [2.92, 14.41, 8.9], [12.22, 9.12, 6.16], [8.95, 12.4, 12.02], [9.07, 11.25, 6.77], [0.89, 7.17, 8.9], [10.35, 8.22, 2.24], [1.53, 14.93, 3.07], [12.26, 6.19, 9.87], [14.76, 0.33, 6.69], [12.88, 12.33, 8.08], [14.97, 4.03, 11.06], [3.53, 0.77, 6.17]], "Te": [[9.79, 3.46, 3.76], [3.57, 6.74, 0.64], [14.22, 14.84, 10.93], [3.26, 5.26, 11.21], [6.27, 5.45, 8.52], [10.31, 7.33, 6.25], [10.15, 13.69, 10.18], [8.3, 9.67, 3.0], [2.95, 7.94, 11.87], [7.99, 14.65, 8.8], [11.98, 2.15, 8.74], [8.91, 1.16, 2.57], [3.93, 4.07, 13.57], [12.89, 6.68, 13.99], [6.59, 6.54, 2.77], [1.54, 3.85, 0.06], [9.51, 4.36, 0.54], [1.47, 10.24, 2.21], [14.14, 9.13, 3.32], [1.04, 7.13, 14.54], [0.04, 6.72, 6.5], [5.08, 0.64, 4.15], [7.46, 8.26, 12.08], [5.5, 11.3, 3.81], [8.1, 9.63, 9.79], [3.56, 5.02, 5.7], [0.17, 3.99, 6.29], [12.43, 3.65, 6.5], [6.05, 3.9, 2.2], [9.38, 4.93, 12.23], [0.69, 9.88, 14.21], [3.5, 3.69, 3.34], [8.8, 2.68, 6.31], [12.62, 5.59, 1.51], [8.04, 2.27, 9.56], [6.74, 13.54, 4.81], [10.87, 9.54, 10.01], [4.5, 3.44, 7.8], [7.65, 5.22, 6.14], [14.28, 9.55, 11.68], [7.36, 10.94, 14.38], [12.87, 11.7, 12.53], [10.3, 7.73, 13.21], [3.26, 8.31, 2.95], [9.79, 5.67, 9.53]]}}, "density": {"method": "The volume that VASP's r²SCAN+rVV10 gave after the learned potential's quench.", "known_error": "It was about 4% under the measured density in 32 chalcogenide glasses and films.", "g_per_cm3": 4.91}, "thermal_conductivity": {"method": "Calculated by the harmonic theory of Allen and Feldman, in r²SCAN+rVV10 without spin, by our plane-wave PAW DFT code. That relaxed the cell's atoms again at its volume, to 0.003 eV/Å, and found its force constants by perturbation theory, at 300 eV and Γ. They were interpolated to 4×4×4 wavevectors. The long-ranged forces of the Born charges are left out in this cell, where the filled and empty levels at that k-point, which may be a defect's, lie within 0.5 eV, and the levels there are smeared by 0.05 eV. A mode's diffusivity sums its couplings to the others by the heat flux, and we gave that sum's delta function a Gaussian's standard deviation of 0.3 meV, which is four spacings of the lower half of the modes. The modes have Bose–Einstein statistics, and the structure is frozen at every temperature. Anharmonicity, the long free paths of sound waves, any electrons' heat and a film's interfaces are left out.", "known_error": "It usually reads low, and it failed its check on changes. For about 35 chalcogenide glasses and films at room temperature, it gave a median of about 0.75 of the measured value, and 0.6 to 1.15 for eight in ten. Most bulk selenides read about 0.7, as did Ge₂Sb₂Te₅, the best-measured film, while one laboratory's films and two Te-rich glasses mostly read high. It followed the changes among bulk Ge–Ga–Se glasses, but among like tellurides it did worse than assuming none. Other temperatures are unchecked, and many such glasses soften or crystallise below 600 K.", "at_300_k_w_per_m_k": 0.116, "along_x_y_and_z_at_300_k_w_per_m_k": [0.122, 0.105, 0.12], "by_temperature_w_per_m_k": {"100 K": 0.109, "150 K": 0.113, "200 K": 0.114, "250 K": 0.115, "300 K": 0.116, "400 K": 0.116, "500 K": 0.117, "600 K": 0.117}}, "run_times": ["r²SCAN+rVV10 relaxation, perturbation theory and Allen–Feldman sums in our DFT code (100 atoms): 2,941 s on 16 vCPUs (AMD EPYC)."]}